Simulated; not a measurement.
{"formula": "CuFeSe4", "space_group": "P2_1/c", "property": "electric field gradients and quadrupole couplings", "method": {"name": "r²SCAN", "program": "dft", "known_error": "In our tests on 74 crystals, none a known magnet or with a U, 83 quadrupole couplings lay typically 10% from the measured ones, but small ones can be far off, and in four salts with nearly degenerate d orbitals Fe's Mössbauer splittings were mostly 1.6 to 3 times too large."}, "notes": ["The gradients are for atoms at rest. Vzz is the tensor's principal value of largest size. A coupling is the size of eQVzz/h, for the isotope's tabulated quadrupole moment Q (Stone, IAEA, INDC(NDS)-0833, 2021). A site's number counts its element's sites in the structure's order.", "The gradients are those of the magnetic state, whose order, uneven filling of the orbitals or slight distortion can give a site a gradient or an asymmetry that the structure's symmetry forbids. Where it makes a site's atoms differ, the largest is given. An NQR line leaves out the hyperfine field of that order, which would split it.", "The remaining notes are on the crystal's structure and ground state.", "Without a U, r²SCAN can turn an insulating sulfide or selenide with moments into a metal, as r²SCAN did GaV₄S₈ in our tests, though most such metals had no gap in HSE06 either.", "r²SCAN can give a metal moments that are too large, or that the real one lacks, and can choose the wrong order."], "caution": "Some of these results are doubtful; see the notes after them.", "structure": {"cell": {"a": 6.18, "b": 6.101, "c": 6.124, "beta": 90.17}, "sites": [["Cu", "2a", 0, 0, 0], ["Fe", "2d", 0.5, 0, 0.5], ["Se", "4e", 0.1117, 0.1106, 0.3891], ["Se", "4e", 0.3965, 0.6194, 0.383]], "relaxed_in": "r²SCAN", "starting_structure": "a guess, made by putting other elements into another crystal's structure, and relaxing or resizing it with learned potentials"}, "values": {"sites": {"Cu": {"Vzz_1e21_V_per_m2": 0.8, "asymmetry": 0.8, "Vzz_axis": "at 22° to its shortest bond (to Se)", "isotope": "63Cu", "quadrupole_coupling_size_MHz": 4.24, "highest_NQR_line_MHz": 2.33}, "Fe": {"Vzz_1e21_V_per_m2": 9.53, "asymmetry": 0.29}, "Se1": {"Vzz_1e21_V_per_m2": 40.1, "asymmetry": 0.05}, "Se2": {"Vzz_1e21_V_per_m2": 39.7, "asymmetry": 0.01}}}, "ground_state": {"method": "r²SCAN", "program": "dft", "energy_above_hull_meV_per_atom": 52, "magnetic_order": "antiferromagnetic"}, "notes_on_the_results": {"notes": ["By Löwdin's projections, Cu's d orbitals hold 9.71 electrons, and dxy + dx²−y² − (dxz + dyz)/2 − dz² is +0.03, with z along the axis of Vzz. These counts move charge from anions to cations, so they compare only between sites with like neighbours, and to about 0.03 electron. A positive imbalance makes Vzz more positive, but uneven p orbitals, which aren't counted, often outweigh it.", "At Fe, Se1 and Se2, a coarser mesh of k-points may change the gradient by up to a quarter, or by 0.04 × 10²¹ V/m² where it is small.", "Where the asymmetry is near 1, Vzz's sign and axis say little."]}, "run_times": {"this_property": ["r²SCAN single point with electric field gradients, 2 runs (12 atoms, spin-polarised): 2.0 min (392 k-points) and 5.2 min (880 k-points) on 16 vCPUs (AMD EPYC).", "r²SCAN single point (12 atoms, 392 k-points, spin-polarised): 2.7 min on 16 vCPUs (AMD EPYC).", "Together these used 2.6 vCPU-hours."]}}